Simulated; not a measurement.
{"material": "amorphous SiO₂/largely crystalline HfO₂ with an oxide layer of 50% Gd and 50% La, at 10.9×10¹⁴ cations/cm²", "family": "thinner and thicker dipole layers between amorphous silica and largely crystalline hafnia", "design": {"dopant": "Gd", "codopant": "La", "share": 50, "cations": 12}, "added_cations_1e14_per_cm2": {"Gd": 5.44, "La": 5.44}, "method": "Learned potentials made this structure. NEP89 quenched the two films, and PET-MAD relaxed them, and then, with every mass set to 25 u, melted the middle of the stack at 5000 K, held it at 3200 K for 4.5 ps, cooled it to 1400 K in 9 ps and then to 100 K, and relaxed it. r²SCAN in VASP at 420 eV (PAW, Γ point, dipole correction) then relaxed it for up to 12 steps, towards 0.12 eV/Å. Atoms tagged 0 stayed where the potentials put them, and those tagged 2 moved as one body. A threshold shift is the vacuum step of a blank, which is the same stack with a layer of HfO₂, less this stack's. The learned potential is poor for open 4f shells, so it melted Y in place of Gd, and only the DFT relaxation tells the two apart. There Gd is trivalent, with its 4f electrons held in the core, so their levels are left out of the gap. Our DFT code has no PAW file of Eu, Gd or Yb with 4f in the core, so VASP calculated these cells. The undoped ones are our DFT code's. The blank's layer has as many cations as this one. What HSE06 adds to the blank is taken from a blank with eight. No cell was tested for whether bonds still join the silica to the hafnia.", "check_against_measurements": "At this dose the method failed its check. With La, Al and Y, mean shifts from the blank were 0.37 V off, where predicting no shift gives 0.29, though the three came out in the measured order. From the stack with no layer, which wasn't the check's zero, they were 0.20 V off. The measured values were interpolated or scaled from other doses, and the other elements and quantities are unchecked at this one. Measured with Gd alone, in other stacks: about −0.35 V from a cap of unknown dose, though +0.11 V without the gate's silicon overlayer (Caraveo-Frescas et al., Applied Physics Letters, 2012). Measured with La alone, in other stacks: −55 mV for each 10¹⁴/cm² (Suarez-Segovia et al., IEEE Electron Device Letters), and −0.35 V from a cap of unknown dose (Sato et al., VLSI Symposium 2008).", "limits": "There is no silicon channel, gate metal or fixed charge, and the layer was put at the interface by hand. The potentials have no explicit long-range electrostatics. PET-MAD's energies favour large dipoles more than r²SCAN's do, so it probably exaggerates differences between layers. The slab's free faces can set its gap. The melt's height is fixed by an assumed volume for each oxide, which the added thickness mostly repeats.", "note": "This is one small glass. Its step scatters from glass to glass by 0.6 to 1.2 V, depending on the layer, so only the mean of many is a prediction. A state's shares are of its weight inside VASP's PAW spheres, and another division would give other shares.", "zero_of_the_shifts": "The blank only adds HfO₂ to HfO₂, which should shift nothing, yet its vacuum step lies 0.41 ± 0.05 V from that of the stack with no layer, for an unknown cause. So the zero of these shifts is unsure by about that much, and those from the blank were mostly more negative than the measured ones.", "threshold_shift_of_all_cells_V": {"mean": -0.717, "standard_error": 0.077, "cells": 127, "mean_from_the_stack_with_no_layer": -0.307}, "r2SCAN": {"vacuum_step_hafnia_less_silica_eV": -0.024, "slab_gap_eV": 4.188, "highest_filled_state_shares": {"O": 0.89, "Si": 0.0, "Hf": 0.06, "La": 0.03, "Gd": 0.01}, "lowest_empty_state_shares": {"O": 0.29, "Si": 0.08, "Hf": 0.13, "La": 0.31, "Gd": 0.19}, "threshold_shift_V": -0.537, "largest_force_left_eV_per_angstrom": 0.253, "dopants": {"Gd": {"effective_coordination_number": 5.4, "oxygen_bond_angstrom": 2.321, "share_of_its_oxygens_on_Si": 0.5, "share_of_its_oxygens_on_Hf": 0.35}, "La": {"effective_coordination_number": 5.03, "oxygen_bond_angstrom": 2.397, "share_of_its_oxygens_on_Si": 0.37, "share_of_its_oxygens_on_Hf": 0.48}}, "Si_O_Si_bridges": 40, "oxygens_on_one_Si": 16, "O_O_bonds": 0}, "structure_from_the_learned_potentials": {"cell_angstrom": [10.5, 10.5, 31.0], "elements": "O O Si Si Si O O O Si O O Si O O Si O Si O Si Si O O O O O Si O Si O O O O Si O Si Si O O Si O O O O Si O O O O O O Si O O Si O O O O O O Si O Si O Si Si O O O Si Si O O O O O O O Hf O O Hf O Hf O Hf Hf O Hf O Hf Hf O O Hf O O O Hf O O O O O O Hf O O Hf O O Hf O O Hf O Hf O Hf O Hf Hf Hf O Hf O Hf O O O Hf O O O O O O O O O Hf O O Hf La O O La O O Gd O Gd O Gd La O O La La O O O La O Gd O O Gd O O Gd O O", "tags": "111000111001100110111010000111100000001000100111101011110011111010111000221111211121221112211211222122211221112111112111122122111212121122111112111111111111111111111111111111", "positions_angstrom": [[6.812, 1.859, 15.185], [6.617, 4.974, 13.989], [1.264, 6.225, 11.205], [5.177, 0.056, 6.887], [10.236, 8.836, 7.273], [8.065, 0.122, 8.586], [5.406, 2.538, 12.857], [2.157, 7.56, 11.34], [9.342, 1.968, 11.818], [1.141, 4.42, 7.667], [4.697, 5.555, 5.707], [10.346, 3.682, 15.864], [9.484, 0.914, 10.582], [2.021, 5.082, 5.302], [1.091, 3.98, 6.101], [1.662, 10.119, 10.383], [6.487, 9.635, 17.047], [6.965, 6.523, 6.85], [9.078, 10.061, 9.719], [4.756, 4.013, 9.259], [3.742, 0.86, 10.288], [5.476, 10.496, 8.45], [7.964, 6.875, 9.235], [4.266, 1.364, 6.488], [8.49, 2.088, 6.858], [3.159, 6.142, 5.832], [2.283, 10.496, 5.517], [5.117, 1.107, 9.53], [1.075, 6.111, 9.579], [1.63, 2.402, 10.142], [5.956, 9.335, 13.224], [9.384, 10.019, 6.477], [2.674, 8.983, 6.031], [4.204, 9.258, 6.608], [2.622, 1.268, 6.501], [8.585, 3.684, 6.514], [8.774, 4.814, 7.694], [2.877, 6.382, 7.42], [2.251, 0.971, 9.682], [6.706, 0.15, 6.281], [2.934, 7.616, 5.149], [1.292, 8.655, 6.862], [8.406, 9.006, 10.734], [8.154, 0.487, 7.008], [1.854, 2.555, 5.922], [5.961, 8.113, 10.753], [3.289, 4.684, 9.312], [9.671, 1.222, 13.202], [5.546, 3.986, 10.752], [9.471, 7.399, 7.08], [6.304, 2.674, 11.55], [7.084, 4.106, 5.923], [3.856, 9.322, 11.814], [1.546, 3.26, 11.53], [6.293, 1.357, 10.606], [0.079, 6.323, 12.258], [10.009, 3.853, 5.668], [5.543, 4.683, 8.07], [7.924, 2.882, 11.828], [7.738, 6.664, 11.91], [7.531, 7.608, 10.641], [4.821, 6.975, 12.924], [2.268, 9.162, 11.575], [2.164, 1.002, 8.06], [5.138, 8.388, 12.149], [2.068, 5.464, 8.483], [2.075, 4.824, 11.616], [4.789, 2.492, 8.778], [1.495, 9.579, 12.916], [8.352, 6.4, 7.713], [6.032, 5.204, 6.597], [10.206, 9.215, 8.854], [9.318, 3.216, 24.207], [1.812, 10.076, 23.588], [9.648, 1.571, 22.278], [4.212, 0.219, 19.48], [4.389, 6.724, 20.075], [9.727, 2.738, 17.098], [3.254, 8.476, 24.036], [1.681, 3.636, 20.156], [7.655, 4.267, 22.324], [7.336, 6.746, 18.342], [9.896, 8.56, 25.851], [5.768, 3.523, 22.895], [1.843, 1.481, 25.513], [3.024, 1.44, 23.85], [3.105, 2.979, 16.491], [4.98, 5.613, 23.084], [5.464, 1.63, 18.823], [4.072, 3.258, 24.003], [8.629, 1.297, 24.002], [0.41, 10.42, 21.833], [0.225, 8.337, 21.639], [6.753, 4.632, 24.747], [5.74, 10.44, 22.944], [6.981, 2.286, 19.9], [9.709, 6.91, 23.966], [7.155, 7.623, 25.778], [5.88, 6.496, 24.826], [1.93, 9.901, 20.407], [9.823, 10.051, 23.711], [1.447, 3.432, 23.713], [1.924, 8.528, 25.667], [6.842, 1.827, 23.251], [4.043, 2.77, 19.761], [0.569, 6.802, 25.426], [1.666, 6.692, 23.728], [1.928, 1.594, 22.084], [5.703, 7.036, 21.74], [2.672, 5.164, 21.918], [1.835, 4.907, 25.736], [2.475, 1.478, 19.914], [3.082, 8.478, 18.311], [9.267, 7.17, 18.512], [10.486, 8.509, 19.459], [6.223, 6.29, 16.597], [8.662, 5.12, 23.968], [7.119, 6.393, 20.337], [0.395, 3.146, 21.718], [0.276, 9.789, 18.04], [1.1, 6.581, 21.804], [2.966, 5.052, 24.027], [0.454, 3.264, 25.407], [7.516, 4.698, 18.267], [8.325, 8.419, 24.373], [9.838, 1.299, 25.695], [3.685, 8.825, 20.173], [10.306, 5.085, 22.176], [4.131, 4.349, 15.273], [7.322, 10.213, 24.371], [3.542, 4.702, 20.104], [9.859, 5.09, 25.748], [9.357, 9.901, 20.394], [5.339, 8.268, 23.589], [7.357, 6.89, 23.228], [3.108, 8.022, 22.051], [3.884, 6.643, 25.088], [4.25, 10.4, 24.274], [1.211, 6.728, 19.774], [5.558, 9.09, 21.268], [7.457, 4.234, 20.303], [4.616, 1.444, 22.291], [2.978, 4.742, 18.032], [0.63, 10.149, 25.301], [0.196, 4.927, 18.624], [5.04, 2.709, 17.199], [0.294, 5.137, 16.384], [6.877, 7.442, 14.498], [1.228, 2.916, 15.402], [6.944, 0.516, 17.833], [6.516, 4.01, 15.987], [9.171, 3.668, 14.756], [1.434, 1.088, 13.935], [3.257, 1.236, 15.277], [4.622, 4.732, 13.175], [8.829, 0.942, 15.454], [6.345, 8.494, 18.195], [2.399, 2.528, 12.641], [0.472, 7.941, 14.435], [3.76, 6.766, 16.987], [10.387, 3.274, 11.759], [0.473, 10.209, 15.346], [7.687, 9.347, 15.963], [9.083, 1.282, 19.065], [2.343, 1.617, 17.882], [5.231, 0.682, 14.39], [2.291, 7.952, 15.762], [5.108, 9.781, 16.203], [8.822, 5.13, 13.033], [8.987, 6.782, 14.49], [0.467, 1.46, 20.224], [2.153, 9.975, 16.897], [9.396, 3.598, 20.162], [5.438, 4.316, 20.997]]}, "structure_after_r2SCAN": {"cell_angstrom": [10.5, 10.5, 31.0], "elements": "O O Si Si Si O O O Si O O Si O O Si O Si O Si Si O O O O O Si O Si O O O O Si O Si Si O O Si O O O O Si O O O O O O Si O O Si O O O O O O Si O Si O Si Si O O O Si Si O O O O O O O Hf O O Hf O Hf O Hf Hf O Hf O Hf Hf O O Hf O O O Hf O O O O O O Hf O O Hf O O Hf O O Hf O Hf O Hf O Hf Hf Hf O Hf O Hf O O O Hf O O O O O O O O O Hf O O Hf La O O La O O Gd O Gd O Gd La O O La La O O O La O Gd O O Gd O O Gd O O", "tags": "111000111001100110111010000111100000001000100111101011110011111010111000221111211121221112211211222122211221112111112111122122111212121122111112111111111111111111111111111111", "positions_angstrom": [[6.706, 1.512, 15.179], [6.474, 4.765, 13.959], [1.19, 6.164, 11.164], [5.177, 0.056, 6.887], [10.236, 8.836, 7.273], [8.065, 0.122, 8.586], [5.358, 2.391, 12.85], [2.102, 7.476, 11.344], [9.259, 1.837, 11.886], [1.141, 4.42, 7.667], [4.697, 5.555, 5.707], [10.067, 3.374, 15.918], [9.471, 0.84, 10.614], [2.021, 5.082, 5.302], [1.091, 3.98, 6.101], [1.719, 10.007, 10.29], [6.173, 9.303, 17.077], [6.965, 6.523, 6.85], [9.048, 10.015, 9.727], [4.756, 3.998, 9.26], [3.74, 0.852, 10.306], [5.476, 10.496, 8.45], [7.96, 6.841, 9.228], [4.266, 1.364, 6.488], [8.49, 2.088, 6.858], [3.159, 6.142, 5.832], [2.283, 10.496, 5.517], [5.109, 1.097, 9.533], [1.038, 6.11, 9.536], [1.587, 2.31, 10.196], [5.933, 9.082, 13.228], [9.384, 10.019, 6.477], [2.674, 8.983, 6.031], [4.204, 9.258, 6.608], [2.622, 1.268, 6.501], [8.585, 3.684, 6.514], [8.774, 4.814, 7.694], [2.877, 6.382, 7.42], [2.252, 0.918, 9.681], [6.706, 0.15, 6.281], [2.934, 7.616, 5.149], [1.292, 8.655, 6.862], [8.359, 8.943, 10.713], [8.154, 0.487, 7.008], [1.854, 2.555, 5.922], [5.904, 8.01, 10.701], [3.283, 4.675, 9.306], [9.459, 1.034, 13.253], [5.527, 3.912, 10.755], [9.471, 7.399, 7.08], [6.269, 2.605, 11.567], [7.084, 4.106, 5.923], [3.838, 9.219, 11.826], [1.516, 3.178, 11.577], [6.297, 1.309, 10.592], [-0.03, 6.226, 12.173], [10.009, 3.853, 5.668], [5.543, 4.683, 8.07], [7.892, 2.812, 11.828], [7.664, 6.573, 11.893], [7.484, 7.539, 10.638], [4.708, 6.782, 12.831], [2.254, 9.079, 11.538], [2.164, 1.002, 8.06], [5.087, 8.206, 12.12], [2.068, 5.464, 8.483], [1.977, 4.757, 11.567], [4.779, 2.477, 8.767], [1.412, 9.522, 12.818], [8.352, 6.4, 7.713], [6.032, 5.204, 6.597], [10.206, 9.215, 8.854], [9.033, 2.828, 24.141], [1.527, 9.689, 23.522], [9.37, 1.175, 22.218], [3.915, -0.148, 19.373], [4.095, 6.348, 20.043], [9.398, 2.348, 17.061], [2.969, 8.089, 23.971], [1.398, 3.288, 20.121], [7.377, 3.89, 22.273], [7.123, 6.468, 18.352], [9.611, 8.172, 25.786], [5.509, 3.177, 22.88], [1.558, 1.094, 25.447], [2.738, 1.052, 23.784], [2.925, 2.768, 16.514], [4.698, 5.231, 23.048], [5.146, 1.313, 18.75], [3.787, 2.871, 23.937], [8.344, 0.909, 23.936], [0.15, 10.042, 21.788], [-0.014, 7.98, 21.597], [6.468, 4.245, 24.682], [5.442, 10.052, 22.897], [6.651, 2.008, 19.796], [9.424, 6.522, 23.9], [6.87, 7.235, 25.712], [5.595, 6.109, 24.76], [1.657, 9.531, 20.334], [9.538, 9.664, 23.646], [1.162, 3.044, 23.648], [1.638, 8.14, 25.601], [6.532, 1.453, 23.215], [3.773, 2.415, 19.752], [0.284, 6.415, 25.361], [1.381, 6.304, 23.662], [1.642, 1.211, 22.032], [5.388, 6.664, 21.702], [2.404, 4.814, 21.878], [1.55, 4.519, 25.67], [2.206, 1.125, 19.874], [2.8, 8.092, 18.264], [9.024, 6.933, 18.528], [10.369, 8.218, 19.369], [6.078, 5.97, 16.588], [8.377, 4.732, 23.902], [6.814, 6.045, 20.3], [0.113, 2.762, 21.67], [0.112, 9.483, 17.929], [0.82, 6.222, 21.751], [2.681, 4.665, 23.962], [0.169, 2.877, 25.342], [7.472, 4.449, 18.27], [8.04, 8.032, 24.307], [9.553, 0.912, 25.629], [3.424, 8.464, 20.106], [10.037, 4.717, 22.1], [3.851, 4.191, 15.289], [7.037, 9.825, 24.305], [3.256, 4.343, 20.081], [9.574, 4.703, 25.682], [9.171, 9.528, 20.302], [5.054, 7.88, 23.524], [7.063, 6.51, 23.175], [2.849, 7.664, 21.992], [3.599, 6.255, 25.022], [3.965, 10.013, 24.209], [0.975, 6.38, 19.736], [5.269, 8.709, 21.208], [7.155, 3.906, 20.273], [4.291, 0.995, 22.213], [2.814, 4.367, 17.991], [0.345, 9.762, 25.235], [-0.213, 4.638, 18.7], [4.87, 2.443, 17.139], [-0.001, 4.803, 16.513], [6.719, 7.15, 14.518], [0.981, 2.683, 15.441], [6.655, 0.156, 17.876], [6.563, 3.699, 15.951], [8.884, 3.506, 14.818], [1.296, 1.001, 13.908], [3.096, 1.052, 15.238], [4.386, 4.498, 13.2], [8.683, 0.482, 15.519], [5.971, 8.128, 18.184], [2.447, 2.553, 12.698], [0.402, 7.771, 14.293], [3.573, 6.387, 16.946], [10.379, 3.087, 11.909], [0.36, 9.969, 15.247], [7.404, 8.992, 16.028], [8.767, 0.951, 19.111], [2.178, 1.343, 17.839], [5.074, 0.425, 14.345], [2.199, 7.631, 15.598], [4.818, 9.53, 16.206], [8.72, 4.969, 13.01], [8.895, 6.617, 14.449], [0.211, 1.113, 20.172], [2.066, 9.682, 16.818], [9.077, 3.194, 20.187], [5.161, 3.978, 20.97]]}, "run_times": ["melt and quench of 2 cells with the learned potential PET-MAD, 64 runs (174 atoms): 2,532 to 4,941 s each on 4 vCPUs (AMD EPYC, Intel Xeon).", "r²SCAN relaxation in VASP, 127 runs (174 atoms): 2,236 to 8,205 s each on 16 vCPUs (AMD EPYC, Intel Xeon).", "HSE06 single point in VASP, 4 runs (174 atoms): 1,864 to 2,504 s each on 16 vCPUs (AMD EPYC, Intel Xeon)."]}